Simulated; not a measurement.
{"formula": "CsRbCO3", "space_group": "C2/c", "property": "refractive index and optical absorption", "method": {"name": "r²SCAN by independent particles, moved to HSE06's gap, without excitons, local fields, phonons or spin–orbit coupling", "program": "dft", "known_error": "In our tests on 54 crystals with direct gaps over 1.2 eV, it missed the refractive index measured below the gap by 3% on average, while Abbe numbers were about a quarter too high, and absorption near the edge was often only half the measured."}, "notes": ["Local fields, which are strong in a molecule or a molecular ion, would lower the index most along its bonds, and can halve the birefringence, though they hardly changed a carbonate's.", "The remaining notes are on the crystal's structure and ground state.", "The gap in r²SCAN is typically 20 to 30% too narrow, by our tests."], "values": {"refractive_index_at_long_wavelengths": 1.6, "electronic_permittivity": 2.55, "refractive_index_at_589_nm": 1.61, "refractive_index_at_589_nm_by_polarisation": {"nearly perpendicular to the ab plane": 1.54, "at 9° from a": 1.64, "along b": 1.64}, "birefringence_at_long_wavelengths": 0.096, "birefringence_at_589_nm": 0.102, "abbe_number": 62, "onset_of_direct_absorption_at_1_per_μm_eV": 6.86, "onset_above_band_gap_eV": 1.33, "onset_of_direct_absorption_at_10_per_μm_eV": 8.01, "direct_absorption_at_589_nm_per_μm": 0, "efficiency_of_an_ideal_solar_cell_0.5_μm_thick_by_direct_absorption_percent": 0.0}, "structure": {"cell": {"a": 6.158, "b": 10.698, "c": 6.961, "beta": 94.65}, "sites": [["Cs", "4e", 0, 0.332, 0.25], ["Rb", "4a", 0, 0, 0], ["C", "4e", 0, 0.6655, 0.25], ["O", "4e", 0, 0.7864, 0.25], ["O", "8f", 0.176, 0.3949, 0.7196]], "relaxed_in": "r²SCAN", "starting_structure": "a calculated one, made by putting other elements into a structure from the Materials Project or the Crystallography Open Database and relaxing it with the learned potential PET-OMat"}, "ground_state": {"method": "r²SCAN", "program": "dft", "energy_above_hull_meV_per_atom": 0, "magnetic_order": "none"}, "notes_on_the_results": {"notes": ["Every transition is moved up by 1.11 eV, which makes the least direct gap 5.52 eV, as in HSE06. That is also its band gap.", "The transition across r²SCAN's least direct gap, at Γ, is forbidden or nearly so: its Kane energy 2|p|²/m is under 0.01 eV. The first transition at that point whose mean Kane energy is 1 eV or more lies 1.37 eV higher.", "Direct absorption that is under 1 per μm, but can still matter in a thick piece, begins at the least direct gap of 5.52 eV.", "Some polarisation reaches 1 per μm at 6.78 eV, and at 7.46 eV all of them do, a spread of 0.68 eV. The first polarisation lies along b and the last nearly perpendicular to the ab plane, 90° apart.", "Up to 13 eV, the mean ε₂, smoothed by 0.1 eV, has peaks of 4.3 at 8.3 eV and 1.2 at 11.6 eV.", "The onsets share the error of HSE06's gap. In our tests on crystals other than halides to which it gave 4 to 6 eV, HSE06 missed 14 measured band gaps by 0.4 eV on average, nearly always too narrow, and 28 edges of absorption by as much, either way."]}, "run_times": {"this_property": ["HSE06 single point with band energies (12 atoms, 3×3×3 k-mesh, bands at 5 k-points): 26 s on 16 vCPUs (Intel Xeon).", "r²SCAN single point with independent-particle optics (12 atoms, 81 k-points, 85 bands, k·p interpolation between the k-points): 68 s on 4 vCPUs (Intel Xeon).", "r²SCAN single point with independent-particle optics (12 atoms, 81 k-points, 1 k-point for the optics, 25 empty bands): 25 s on 4 vCPUs (Intel Xeon).", "Together these used 13 vCPU-minutes."]}}